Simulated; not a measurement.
{"formula": "Ba2SrCaS4", "space_group": "P2/m", "property": "lattice thermal conductivity", "of": {"temperature_K": 300}, "method": {"name": "the phonons' Boltzmann equation with three-phonon, four-phonon and isotope scattering, and wave-like tunnelling between branches, on forces from r²SCAN+rVV10", "program": "The DFT code, phono3py 4.13 and FourPhonon 1.3, with our own scripts for the force constants", "known_error": "In our test of r²SCAN near 300 K on 44 crystals that are bonded in three dimensions, it lay typically 13% above single crystals' measured values and 50% above polycrystals', and one in ten was off by a factor of 2."}, "notes": ["Ba and Sr are ordered here on sites with like surroundings, over which a real sample may mix them at random. The conductivity is the ordered model's. Scattering by disorder is left out, so the disordered alloy's may be several times lower, above all where it mixes unlike masses.", "The conductivity is a mean over directions, for the perfect lattice as it is at 0 K, whether or not that survives to this temperature.", "The force constants were fitted to the forces in 178 randomly displaced supercells, with Born charges found by perturbation theory with r²SCAN.", "The strongest bonds set the cubic forces' share, which says little of a loosely held atom.", "The carriers' medians are weighted by the heat that each mode carries, and that of the free path needn't be the product of the other two. These medians follow whichever modes still carry the heat, so more scattering can raise them.", "Branches are counted from the lowest at each wavevector.", "The phonons' mesh has 1,377 wavevectors, and a listed mode's share of the heat is that of all its equivalent wavevectors together. The modes nearest Γ also stand for the longer waves that the mesh misses, so their shares, and those of the lowest frequencies, depend on the mesh.", "Tunnelling between branches is in the conductivity, and is left out of the shares of the heat and of the medians.", "An element's sites are numbered in the order in which the structure lists them.", "Wavevectors q are in the reciprocal axes of the conventional cell.", "The remaining notes are on the crystal's structure and ground state.", "The gap in r²SCAN+rVV10 is typically 20 to 30% too narrow, by our tests."], "values": {"conductivity_W_per_m_K": 4.7, "conductivity_by_axis_W_per_m_K": {"a": 4.5, "b": 5.2, "c": 4.5}, "principal_conductivities_W_per_m_K": [4.3, 4.6, 5.2], "isotopically_pure_conductivity_W_per_m_K": 4.7, "conductivity_in_100_nm_grains_W_per_m_K": 2.6, "conductivity_by_axis_within_one_100_nm_grain_W_per_m_K": {"a": 2.5, "b": 3.0, "c": 2.2}, "frequency_below_which_heat_is_carried_in_100_nm_grains_cm-1": {"50%": 60, "90%": 134}, "percent_of_heat_by_the_lowest_three_branches_in_100_nm_grains": 64, "lattice_thermal_diffusivity_mm2_per_s": 3.4, "isochoric_heat_capacity_MJ_per_m3_K": 1.37, "heat_carriers": {"median_free_path_nm": 72, "median_speed_km_per_s": 2.4, "median_lifetime_ps": 25, "percent_of_heat_capacity_that_carries_half_the_heat": 0.75}, "frequency_below_which_heat_is_carried_cm-1": {"50%": 41, "90%": 106}, "percent_of_heat_by_frequency_cm-1": {"0 to 20": 19, "20 to 40": 31, "40 to 60": 21, "60 to 80": 13, "80 to 100": 6, "100 to 120": 4, "120 to 140": 3, "over 140": 5}, "percent_of_heat_by_branch": {"1": 44, "2": 19, "3": 17, "4": 3, "5": 4, "6": 2, "7 to 24": 12}, "modes_that_carry_the_most_heat": [{"branch": 1, "at": "q = (0, 1/17, 0)", "equivalent_wavevectors": 2, "frequency_cm-1": 11, "speed_km_per_s": 2.4, "lifetime_ps": 850, "percent_of_heat": 4.7}, {"branch": 1, "at": "q = (0, 1/17, 1/9)", "equivalent_wavevectors": 4, "frequency_cm-1": 17, "speed_km_per_s": 2.4, "lifetime_ps": 370, "percent_of_heat": 3.7}, {"branch": 2, "at": "q = (1/9, 0, −1/9)", "equivalent_wavevectors": 2, "frequency_cm-1": 15, "speed_km_per_s": 2.4, "lifetime_ps": 500, "percent_of_heat": 3.1}, {"branch": 1, "at": "q = (1/9, 0, −1/9)", "equivalent_wavevectors": 2, "frequency_cm-1": 15, "speed_km_per_s": 2.4, "lifetime_ps": 460, "percent_of_heat": 2.8}, {"branch": 1, "at": "q = (1/9, 1/17, 0)", "equivalent_wavevectors": 4, "frequency_cm-1": 17, "speed_km_per_s": 2.4, "lifetime_ps": 280, "percent_of_heat": 2.8}, {"branch": 3, "at": "q = (0, 0, 1/9)", "equivalent_wavevectors": 2, "frequency_cm-1": 25, "speed_km_per_s": 4.7, "lifetime_ps": 110, "percent_of_heat": 2.7}, {"branch": 3, "at": "q = (1/9, 0, 0)", "equivalent_wavevectors": 2, "frequency_cm-1": 24, "speed_km_per_s": 4.5, "lifetime_ps": 93, "percent_of_heat": 2.1}, {"branch": 1, "at": "q = (1/9, 1/17, 1/9)", "equivalent_wavevectors": 4, "frequency_cm-1": 23, "speed_km_per_s": 2.3, "lifetime_ps": 200, "percent_of_heat": 1.6}], "heat_capacity_weighted_anharmonic_linewidth_percent_of_frequency": 1.8, "cubic_forces_at_classical_thermal_displacements_percent_of_harmonic": 18, "four_phonon_percent_of_heat_carrying_phonons_scattering": 6, "tunnelling_percent_of_conductivity": 3}, "structure": {"cell": {"a": 7.484, "b": 4.322, "c": 7.523, "beta": 109.35}, "sites": [["Ba", "1a", 0, 0, 0], ["Ba", "1e", 0.5, 0.5, 0], ["Sr", "1f", 0, 0.5, 0.5], ["Ca", "1g", 0.5, 0, 0.5], ["S", "2m", 0.2496, 0, 0.7309], ["S", "2n", 0.2631, 0.5, 0.2725]], "relaxed_in": "r²SCAN+rVV10", "starting_structure": "a calculated one from the Alexandria database"}, "ground_state": {"method": "r²SCAN+rVV10", "program": "dft", "energy_above_hull_meV_per_atom": 39, "magnetic_order": "none"}, "notes_on_the_results": {"notes": ["The direction of the lowest principal value lies 32° from the normal to b and c.", "The conductivity would be 7% higher without four-phonon scattering, and unchanged in the relaxation-time approximation.", "Our own correction for the longest sound waves, which phono3py's mesh samples poorly, gives 12% of the conductivity.", "The grains' walls are taken to scatter every phonon. The conductivity in grains includes 0.12 W/(m K) of tunnelling, which was calculated again with the walls' scattering added to the modes' widths. The values by axis within one grain include tunnelling.", "By the fitted force constants, the lowest optical mode at Γ is 70 cm⁻¹, with 79% of its kinetic energy on Ba (45% on Ba1 and 34% on Ba2) and 11% on S; and the lowest mode of the waves that double the cell, at q = (1/2, 0, 1/2), is 53 cm⁻¹, with 57% of its kinetic energy on Ba (57% on Ba2), 26% on Sr and 17% on S (17% on S1). A mode can be low because its atoms are heavy, so these shares needn't show which atom is held most loosely.", "A separate calculation of its harmonic spectrum, by frozen waves, found no imaginary mode at its own wavevectors."]}, "run_times": {"this_property": ["Drawing of randomly displaced supercells: 2 s on 4 vCPUs (AMD EPYC).", "r²SCAN+rVV10 single point, 156 runs: from 6 s (24 atoms, 12 k-points) to 14 s (32 atoms, 16 k-points) on 16 vCPUs (AMD EPYC), summing to 25 min.", "r²SCAN+rVV10 single point, 26 runs (24 atoms): from 13 s to 18 s (both of those: 2×2×2 k-mesh) on 4 vCPUs (AMD EPYC), summing to 6.7 min.", "r²SCAN DFPT permittivity and Born charges with their ground state (8 atoms, 60 k-points, further k-points of its own for the field's response): 20 s on 16 vCPUs (AMD EPYC).", "phono3py and FourPhonon, phonon Boltzmann transport with three-phonon scattering and randomly sampled four-phonon processes, after a fit of force constants to given forces (8 atoms, 1,377 three-phonon q-points): 6.7 min on 16 vCPUs (AMD EPYC).", "Together these used 8.9 vCPU-hours."]}}